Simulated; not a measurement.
{"formula": "Y2UN3", "space_group": "Immm", "property": "relaxed structure and formation energy", "method": {"name": "r²SCAN", "program": "dft", "known_error": "On compounds of Pa to Cm in our tests, with or without rVV10, it missed over 50 measured formation enthalpies by 0.07 to 0.08 eV per atom and 147 volumes by 2.2% on average. Its competing phases and elements may have used any of our builds. Put on one zero, their energies agreed within 0.13 meV per atom in nine of ten, but about one magnetic run in fifty ended in another state."}, "notes": ["A learned potential took the relaxation's first steps, and DFT finished it. No distortion of lower symmetry was looked for, except any that an order of spins or orbitals brings, so the crystal may be unstable against one.", "The values with spin–orbit coupling rest on a further run, with no atom moved and the spins started along c. All the others leave it out. With Pa to Cm we haven't tested the coupling's effect on the formation energy against measurement, and it can differ much between functionals and between programs.", "The hull is built from a list of measured and predicted phases of these elements, in the same method. Most of those were relaxed by a learned potential and then loosely by DFT, which in a few left the potential's cell as it was.", "In our tests the cohesive energies of 22 transition metals missed by 0.4 eV per atom on average, and a compound carries its elements' errors in proportion.", "In our tests the cohesive energies of Th to Cm missed by up to 1 eV per atom.", "The states at the Fermi level are averaged over about 0.1 eV.", "A label such as N1 counts that element's sites, in the structure's order.", "The formation energy is relative to hcp Y (ferromagnetic in r²SCAN, unlike the real metal; the moments lower that metal by about 40 meV per Y atom), α-U and N₂ molecules.", "Our list of phases has no other structure of this formula, so none was compared.", "A partly filled 5f shell has several states in r²SCAN, and a calculation can end in one that is up to 0.1 eV per atom above the lowest, with another gap and another ranking of the magnetic orders. In our tests, r²SCAN's volumes for metals with moments on uranium ran from 4% too small to 7% too large. In our tests against measurement, r²SCAN bound U₂N₃ too strongly, by 0.12 to 0.15 eV per atom, though it had UN's formation energy right.", "The moments on uranium are the spins alone, without the orbital moment, which opposes the spin and is usually as large or larger. The real moments on uranium, and their order, may be quite different, and in many such metals they vanish.", "Uranium has no stable isotope, so this crystal is radioactive.", "DFT can miss strong correlation in the 5f bands of uranium, so the real states at the Fermi level may be quite different.", "r²SCAN can give a metal moments that are too large, or that the real one lacks, and can choose the wrong order."], "structure": {"cell": {"a": 3.46, "b": 4.89, "c": 10.4}, "sites": [["Y", "4i", 0, 0, 0.3321], ["U", "2a", 0, 0, 0], ["N", "2d", 0.5, 0, 0.5], ["N", "4j", 0.5, 0, 0.1587]], "relaxed_in": "r²SCAN", "before_relaxation": {"source": "a calculated one, made by putting other elements into a structure from the Materials Project or the Crystallography Open Database and relaxing it with the learned potential PET-OMat", "space_group": "Immm", "cell": {"a": 3.438, "b": 4.873, "c": 10.38}, "sites": [["Y", "4i", 0, 0, 0.3326], ["U", "2a", 0, 0, 0], ["N", "2d", 0.5, 0, 0.5], ["N", "4j", 0.5, 0, 0.1533]]}}, "values": {"formation_energy_eV_per_atom": -1.817, "energy_above_hull_meV_per_atom": 13, "cohesive_energy_eV_per_atom": 6.5, "band_gap_eV": 0.0, "states_at_fermi_level_per_eV_per_atom": 0.32, "unenhanced_sommerfeld_coefficient_mJ_per_K2_per_mol_of_atoms": 0.76, "density_g_per_cm3": 8.64, "volume_Å3_per_atom": 14.67, "magnetic_order": "antiferromagnetic", "kind_of_order_is_decided_in_this_method": true, "net_moment_μB_per_formula_unit": 0.0, "formation_energy_with_spin_orbit_eV_per_atom": -1.833, "band_gap_with_spin_orbit_eV": 0.0, "states_at_fermi_level_with_spin_orbit_per_eV_per_atom": 0.37, "dimensions_of_bonding": 3, "is_polar": false, "nearest_neighbours_Å": {"U–N": 2.39, "Y–N": 2.45}, "neighbours": {"Y": "6 N (2 at 2.45, 2 at 2.46 and 2 at 2.50 Å), 7 Y (4 at 3.45, 2 at 3.46 and 1 at 3.49 Å) and 5 U (1 at 3.45 and 4 at 3.47 Å) [YN₆ octahedron]", "U": "6 N (4 at 2.39 and 2 at 2.45 Å), 10 Y (2 at 3.45 and 8 at 3.47 Å) and 2 U at 3.46 Å [UN₆ octahedron]", "N1": "2 U at 2.45 Å and 4 Y at 2.46 Å", "N2": "2 U at 2.39 Å and 4 Y (2 at 2.45 and 2 at 2.50 Å)"}, "lowest_mixture_of_other_formulas": [{"formula": "Y5UN6", "space_group": "C2/m", "share_of_atoms": 0.8, "formation_energy_eV_per_atom": -1.909, "structure_is_from": "Alexandria"}, {"formula": "UN", "space_group": "R-3m", "share_of_atoms": 0.2, "formation_energy_eV_per_atom": -1.516, "structure_is_from": "the Materials Project"}], "energy_above_that_mixture_meV_per_atom": 13}, "notes_on_the_results": {"notes": ["Through its 6 N, Y shares edges with 7 Y and 5 U, and corners with 4 Y (Y–N–Y 175 to 180°) and 2 U. Through its 6 N, U shares edges with 10 Y and 2 U, and corners with 4 Y and 2 U (U–N–U 180°)."]}, "run_times": {"relaxation_and_ground_state": ["r²SCAN single point, 8 runs: from 10 s (6 atoms, 120 k-points, spin-polarised) to 44 s (6 atoms, 960 k-points, spin-polarised) on 4 vCPUs (Intel Xeon), summing to 3.3 min.", "r²SCAN single point, 5 runs (spin-polarised): from 10 s (12 atoms, 480 k-points) to 53 s (24 atoms, 140 k-points, light settings) on 16 vCPUs (Intel Xeon), summing to 2.4 min.", "r²SCAN relaxation, 2 runs (spin-polarised, 7 steps): 50 s (6 atoms, 480 k-points) and 1.9 min (12 atoms, 216 k-points) on 16 vCPUs (Intel Xeon).", "r²SCAN single point (12 atoms, 288 k-points, spin-polarised, light settings): 36 s on 16 vCPUs (Intel Xeon).", "r²SCAN single point with band energies (12 atoms, 480 k-points, bands at 246 k-points, spin-polarised): 25 s on 16 vCPUs (Intel Xeon).", "r²SCAN single point with density of states (12 atoms, 120 k-points, 960-point k-mesh for the density of states, spin-polarised): 15 s on 16 vCPUs (Intel Xeon).", "r²SCAN+SOC single point with density of states (12 atoms, 120 k-points, 960-point k-mesh for the density of states): 49 s on 16 vCPUs (Intel Xeon).", "Together these used 2.1 vCPU-hours."]}}